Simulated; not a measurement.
{"formula": "VPt3", "space_group": "I4/mmm", "property": "magnetocrystalline anisotropy and orbital moments", "method": {"name": "r²SCAN with spin–orbit coupling, in the projected form, by second variation, summed by tetrahedra", "program": "dft", "known_error": "On 20 ferromagnetic metals in our tests, given their measured structures and orders, it had the measured easy direction for 16 and the anisotropy constant within a factor of two for 10, but another order can reverse its sign. r²SCAN has no unique form for spins that can tilt. On 60 random magnets with small cells, in the DFT code but with smearing, older PAW data and coarser k-meshes, the spin–orbit part in its multicollinear form, which we trust less, differed from the projected form's by a median of 21%, and had the other sign for 6. In the projected form, second variation came within 10% of self-consistent runs for 56 of the 58 of those that had both."}, "notes": ["With so heavy an element, second variation can be a third off a self-consistent result.", "The anisotropy is for 0 K, and includes the dipolar energy. We haven't tested the orbital moments against measurements.", "An element's sites are numbered as they come in the structure.", "The remaining notes are on the crystal's structure and ground state.", "r²SCAN can give a metal moments that are too large, or that the real one lacks, and can choose the wrong order."], "values": {"anisotropy_constant_MJ_per_m3": 0.72, "anisotropy_energy_meV_per_magnetic_atom": 0.27, "easy_axis": "[1 −1 0]", "hard_axis": "[110]", "direction_is_clear_of_the_k_point_error": true, "orbital_moments_μB": {"spins along [1 −1 0]": {"V": 0.062, "Pt1": -0.017}, "spins along c": {"V": 0.059, "Pt1": 0.015}}}, "structure": {"cell": {"a": 3.861, "c": 7.904}, "sites": [["V", "2a", 0, 0, 0], ["Pt", "2b", 0, 0, 0.5], ["Pt", "4d", 0, 0.5, 0.25]], "relaxed_in": "r²SCAN", "starting_structure": "a measured one from the Crystallography Open Database"}, "ground_state": {"method": "r²SCAN", "program": "dft", "energy_above_hull_meV_per_atom": 0, "magnetic_order": "antiferromagnetic"}, "notes_on_the_results": {"notes": ["In the calculated order, spins are opposed in all of the V–V pairs at 3.86 Å and in half at 4.80 Å. The real crystal's pattern can be another.", "Spin–orbit coupling is added to the collinear state by second variation. In r²SCAN the spin moments within atomic spheres are V ±1.36, Pt1 ±0.10 μB.", "The easiest direction is [1 −1 0]. Spins along c cost 0.266 meV per magnetic atom more, and along [110], the hardest, 0.761. The barrier between the first two is K = 0.72 MJ/m³, to within about 0.07 from the k-points and how they are summed. The order has less symmetry than the crystal, and this is for the domain whose spins are reversed by the shortest step along [1 −1 1] and kept by that along [111].", "In meV per magnetic atom, the energy along c less that along [1 −1 0] is made of +0.219 from spin–orbit coupling in second variation with smearing, +0.054 from removing the smearing and −0.007 from the dipolar fields between the atoms (without a sample's shape). Half the change in each element's spin–orbit energy is V +0.068, Pt +0.638. That splits what two elements cause together equally between them, and would add up to the first part if second order were exact. Here the shares add up to +0.705, which is far from it, so they are at best a rough guide to which element causes the anisotropy.", "Orbital moments are means over a site's atoms, projected on orthogonalised (Löwdin) atomic orbitals, in second variation, and positive where parallel to the atom's spin.", "The dipolar part is summed over the spin density of the run without spin–orbit coupling. It leaves out each atom's field on itself, taking an atom to be all the points that lie nearest to it.", "In its projected form, r²SCAN sees the spin density only along the direction that is being tested, so a tilt of the spins away from that direction has no exchange field.", "By the DFT code's own check, second variation's spin–orbit part may be off even in sign, through terms of higher order in the coupling or too coarse a k-mesh.", "The finest k-mesh has 10,368 points. The directions' energies are summed on it by tetrahedra, which have no smearing but converge more slowly with the k-mesh. The density, the spin and orbital moments and the elements' shares have a Gaussian smearing of 0.1 eV. The PAW data and the cutoff, of 627 eV, are the defaults of the DFT code."]}, "run_times": {"this_property": ["r²SCAN single point (8 atoms, 384 k-points, spin-polarised): 45 s on 4 vCPUs (Intel Xeon).", "NumPy and SciPy, dipolar sum over the spin density: 5 s on 4 vCPUs (Intel Xeon).", "r²SCAN single point with force-theorem magnetic anisotropy, continued from the converged state, 2 runs (8 atoms, 384 k-points, spin-polarised): 7.2 min (3,072-point k-mesh for the non-self-consistent bands) and 15 min (10,368-point k-mesh for the non-self-consistent bands) on 4 vCPUs (Intel Xeon).", "Together these used 91 vCPU-minutes."]}}